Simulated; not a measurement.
{"formula": "BaCaAlF7", "space_group": "P2/c", "property": "spin–orbit splittings at the band edges", "method": {"name": "r²SCAN with spin–orbit coupling", "program": "dft", "known_error": "In our tests on 11 semiconductors with no atom heavier than tellurium, r²SCAN's split-off energies were typically 5% under the measured ones (in Carrier and Wei, arXiv:cond-mat/0403409), while its gaps are usually too narrow, and its spin splittings have had only one test against measurement (Sakano et al., arXiv:1205.3005)."}, "notes": ["The bands, and so the gap, were made self-consistent with spin–orbit coupling, with no atom moved.", "The crystal has an inversion, which with time reversal keeps every level twofold, so no band's spins are split.", "The remaining notes are on the crystal's structure and ground state.", "The gap of a halide in r²SCAN is typically 25 to 35% too narrow, by our tests."], "values": {"r²SCAN_gap_without_the_coupling_eV": 8.19, "r²SCAN_gap_with_the_coupling_eV": 8.19, "valence_top_at": "Γ", "conduction_bottom_at": "Γ", "valence_spin_splitting_meV": 0, "valence_spin_splitting_coefficient_α_eV_Å": 0, "conduction_spin_splitting_meV": 0, "conduction_spin_splitting_coefficient_α_eV_Å": 0}, "structure": {"cell": {"a": 5.349, "b": 5.366, "c": 19.323, "beta": 103.73}, "sites": [["Ba", "4g", 0.1822, 0.2389, 0.4325], ["Ca", "2e", 0, 0.6784, 0.25], ["Ca", "2f", 0.5, 0.2051, 0.25], ["Al", "4g", 0.3183, 0.226, 0.6195], ["F", "4g", 0.0041, 0.282, 0.5606], ["F", "4g", 0.1581, 0.0304, 0.6756], ["F", "4g", 0.224, 0.3612, 0.3079], ["F", "4g", 0.2619, 0.4848, 0.674], ["F", "4g", 0.3398, 0.0464, 0.0658], ["F", "4g", 0.3838, 0.8604, 0.3188], ["F", "4g", 0.4639, 0.4076, 0.5641]], "relaxed_in": "r²SCAN", "starting_structure": "a measured one from the Crystallography Open Database"}, "ground_state": {"method": "r²SCAN", "program": "dft", "energy_above_hull_meV_per_atom": 0, "magnetic_order": "none"}, "notes_on_the_results": {"notes": ["Without the coupling, neither edge is a threefold level that lies clear of the other bands, so no split-off energy is given."]}, "run_times": {"this_property": ["r²SCAN+SOC single point with band energies (40 atoms, 18 k-points, with a search for the band edges over many further k-points): 59 s on 16 vCPUs (AMD EPYC)."]}}